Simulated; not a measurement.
{"formula": "Nb2Ni3Ir3", "space_group": "Pmmm", "property": "electric field gradients and quadrupole couplings", "method": {"name": "r²SCAN", "program": "our DFT code", "known_error": "These runs use's own PAW data, which differ from the ground state's."}, "notes": ["The gradients are for atoms at rest. Vzz is the tensor's principal value of largest size. A coupling is the size of eQVzz/h, for the isotope's tabulated quadrupole moment Q (Stone, IAEA, INDC(NDS)-0833, 2021). A site's number counts its element's sites in the structure's order.", "Spin–orbit coupling is left out, which can move the gradients at and beside Ir. In our tests it moved some heavy elements' by next to nothing, and Bi's in Bi₂Se₃ by over half."], "caution": "Some of these results are doubtful; see the notes after them.", "structure": {"cell": {"a": 3.717, "b": 3.822, "c": 7.638}, "sites": [["Nb", "2q", 0, 0, 0.2452], ["Ni", "1b", 0.5, 0, 0], ["Ni", "1e", 0, 0.5, 0], ["Ni", "1g", 0, 0.5, 0.5], ["Ir", "1d", 0.5, 0, 0.5], ["Ir", "2t", 0.5, 0.5, 0.2415]], "relaxed_in": "r²SCAN", "starting_structure": "a calculated one from the Alexandria database"}, "values": {"sites": {"Nb": {"Vzz_1e21_V_per_m2": 2.35, "asymmetry": 0.86, "isotope": "93Nb", "quadrupole_coupling_size_MHz": 18.2, "highest_NQR_line_MHz": 2.84}, "Ni1": {"Vzz_1e21_V_per_m2": 2.68, "asymmetry": 0.85, "isotope": "61Ni", "quadrupole_coupling_size_MHz": 10.5, "highest_NQR_line_MHz": 5.84}, "Ni2": {"Vzz_1e21_V_per_m2": -1.8, "asymmetry": 0.27, "isotope": "61Ni", "quadrupole_coupling_size_MHz": 7.05, "highest_NQR_line_MHz": 3.57}, "Ni3": {"Vzz_1e21_V_per_m2": 1.27, "asymmetry": 0.04, "isotope": "61Ni", "quadrupole_coupling_size_MHz": 4.97, "highest_NQR_line_MHz": 2.49}, "Ir1": {"Vzz_1e21_V_per_m2": 11.7, "asymmetry": 0.47, "Vzz_axis": "along a", "isotope": "191Ir", "quadrupole_coupling_size_MHz": 231, "highest_NQR_line_MHz": 120}, "Ir2": {"Vzz_1e21_V_per_m2": 9.95, "asymmetry": 0.23, "Vzz_axis": "along a", "isotope": "191Ir", "quadrupole_coupling_size_MHz": 196, "highest_NQR_line_MHz": 99.0}}}, "ground_state": {"method": "r²SCAN", "program": "our DFT code", "energy_above_hull_meV_per_atom": 46, "magnetic_order": "none"}, "notes_on_the_results": {"notes": ["By Löwdin's projections in our DFT code, Ir1's d orbitals hold 7.98 electrons, and dxy + dx²−y² − (dxz + dyz)/2 − dz² is −0.03, with z along the axis of Vzz; Ir2's d orbitals hold 7.99 electrons, and dxy + dx²−y² − (dxz + dyz)/2 − dz² is −0.02, with z along the axis of Vzz. These counts move charge from anions to cations, so they compare only between sites with like neighbours, and to about 0.03 electron. A positive imbalance makes Vzz more positive, but uneven p orbitals, which aren't counted, often outweigh it.", "The gradient at Ir1 and Ir2 is less sure than the known error says.", "The gradient at Ni1, Ni2 and Ni3 is less sure than the known error says. In our repeats of gradients over 0.3 × 10²¹ V/m² that passed our other checks, our DFT code's and VASP's sizes differed by over a quarter at 17 of 48 sites of Ni, against 4% of the sites of most other elements.", "At Nb, Ni1, Ni2 and Ni3, a coarser mesh of k-points may change the gradient by up to a quarter, or by 0.04 × 10²¹ V/m² where it is small.", "Where the asymmetry is near 1, Vzz's sign and axis say little."]}, "run_times": {"this_property": ["Our DFT code, r²SCAN single point with electric field gradients (8 atoms, 3,584 k-points): 56 s on 4 vCPUs (Intel Xeon).", "Our DFT code, r²SCAN single point with electric field gradients on a coarser k-mesh as a check (8 atoms, 1,716 k-points): 82 s on 4 vCPUs (Intel Xeon).", "Our DFT code, r²SCAN single point (8 atoms, 800 k-points): 50 s on 4 vCPUs (AMD EPYC).", "Together these used 13 vCPU-minutes."]}}